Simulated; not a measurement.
{"formula": "BaPt2Sn2", "space_group": "P2_1/m", "property": "Bader charges", "method": {"name": "r²SCAN, with Bader's analysis of the density", "program": "our DFT code", "known_error": "In our tests on over 100 crystals, our DFT code's and VASP's mean charges of an element differed by 0.01 e in the median, and by about 0.3 e at most, in perchlorates, where our DFT code's match a calculation with all the electrons."}, "notes": ["Sites are numbered by element in the order of the structure's list, and are given only where an element's atoms differ by 0.05 e or more.", "A Bader charge is not an oxidation state: in a salt it's usually smaller, and in an alloy it also counts how the atoms share the space.", "Our own script averages the atoms' charges, and gives any maximum of the density on a bond between two like atoms of a non-metal or metalloid to those atoms.", "Electrons between the atoms, as in an electride, count as an atom's unless the density has a maximum there.", "The values leave out spin–orbit coupling."], "values": {"mean_charges_e": {"Ba": 1.31, "Pt": -1.18, "Sn": 0.52}, "charges_of_unlike_sites_e": {"Pt1": -1.34, "Pt2": -1.02, "Sn1": 0.58, "Sn2": 0.47}, "mean_basin_volumes_Å3": {"Ba": 25.3, "Pt": 26.6, "Sn": 21.4}}, "structure": {"cell": {"a": 4.856, "b": 4.75, "c": 10.528, "beta": 92.37}, "sites": [["Ba", "2e", 0.2362, 0.25, 0.2469], ["Pt", "2e", 0.266, 0.25, 0.6259], ["Pt", "2e", 0.8168, 0.25, 0.0048], ["Sn", "2e", 0.3024, 0.25, 0.8866], ["Sn", "2e", 0.7549, 0.25, 0.5009]], "relaxed_in": "r²SCAN", "starting_structure": "a calculated one from the Open Quantum Materials Database"}, "ground_state": {"method": "r²SCAN", "program": "our DFT code", "energy_above_hull_meV_per_atom": 0, "magnetic_order": "none"}, "run_times": {"this_property": ["Our DFT code, r²SCAN single point with Bader charges (10 atoms, 360 k-points): 15 s on 16 vCPUs (AMD EPYC)."]}}